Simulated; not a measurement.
{"property": "core-level binding energies and their shifts (XPS)", "molecule": "SiCl2", "molecule_name": "silicon dichloride", "structure_from": "One conformer of a single free molecule, which r²SCAN+rVV10 in our DFT code relaxed from the learned potential OrbMol's. Some such vapours are largely dimers, and some of these compounds may never have been made.", "series": ["Core levels of SiClx, as free molecules, changing the number of Cl"], "definition": "A binding energy is the energy that takes one electron out of that atom's core shell, with the other electrons relaxed and the nuclei held, as in the main line of an X-ray photoelectron spectrum (XPS). It counts from the vacuum level. A shift is this line less the other, so that a positive one is a higher binding energy. Its initial-state part is the change in the depth of the shell's Kohn–Sham level without a hole, and its final-state part is the rest, which is negative where the hole is better screened. Satellites, multiplets and vibrations are left out.", "method": "Plane-wave PAW DFT in VASP 6.6.1, in r²SCAN, HSE06, RPBE and PBEsol, all on that one structure, with a cutoff of 450 eV, real-space projectors, Gaussian smearing of 0.05 eV and a cube 14 Å wide, with the Coulomb kernel cut off. The PAW files are Si_GW and Cl_GW. Each energy is the difference of two self-consistent total energies, with and without the hole (ΔSCF). The hole is spherical and has no spin, and the rest of the core is frozen. The runs have no spin. The electron leaves the molecule. With a hole the bands' fillings are held, with few or no empty bands, so VASP's warnings of too few bands and of their order are expected. The energy is minimised until a step gains under 3 meV, or for at most 40 steps (twice, if those still gain over 30), in PBEsol from the ground state's orbitals, and then in each other functional from the last one's. That aims at the state which grows out of the ground state, though where the hole pulls an empty level down, electrons can drift into it. Charges are Bader's, from critic2, and count the hole's own. They're only a rough guide to a shift, since a hole makes its atom's basin swell, and the border between two atoms of one element moves easily.", "scale": "The calculation gives only differences, so each functional is made to match one measured line of each element, which no shift depends on: Si 2p3/2 at 107.1 eV in SiH4 gas (our estimate from the 107.3 eV that Ozaki et al., 2016 give for Si 2p, which we take for the doublet's centre); Cl 2p3/2 at 207.39 eV in HCl gas (as given by Beach, 1985).", "known_errors": "Our lab check was on free molecules. r²SCAN missed 90 measured shifts between two gases or two atoms of one by 0.14 eV on average, or 7% of their mean size (HSE06 by 0.16 eV, RPBE by 0.21 eV and PBEsol by 0.17 eV), and by 0.8 at most, and had the right sign in 86 of the 86 of 0.2 eV or more. That met our own marks. On the molecules by which we chose the PAW files, r²SCAN's shifts differed on average from those of all-electron PySCF, whose whole core relaxes, by 0.18 eV for Si (7%; 6 molecules; 0.11 eV in the final-state part alone) and 0.09 eV for Cl (3%; 7 molecules; 0.03 eV in the final-state part alone). A line also depends on its structure: bonds 0.02 Å shorter moved one molecule's Hf 4f by 0.22 eV.", "second_code": "PySCF repeated the shifts on the same structures, also with a spherical hole that has no spin, but always in the line's own shell, and with the whole core relaxed. Its r²SCAN has all electrons, scalar relativity (X2C), and Dyall's triple-zeta basis, with its core functions on the hole's atom. That missed 84 of our check's measured shifts by 0.14 eV on average, or 7%, where VASP's r²SCAN missed them by 0.13. Its CCSD(T) correlates the valence of a Hartree–Fock state, in which our own script holds the hole as a fixed potential. It has no relativity, and def2-TZVP, which is uncontracted on the hole's atom. That missed 59 of our check's measured shifts by 0.07 eV on average, or 3%, where VASP's r²SCAN missed them by 0.10.", "lines": [{"line": "Si 2p3/2", "atom": "Si1", "which_is": "Si bonded to 2 Cl", "atoms_like_it_with_itself": 1, "bond_lengths_ang": {"Cl": [2.08, 2.08]}, "binding_energy_eV": {"r²SCAN": 109.23, "HSE06": 109.43, "RPBE": 109.07, "PBEsol": 109.23}, "shifts": [{"from": "free SiH4's Si bonded to 4 H", "eV": {"r²SCAN": 2.13, "HSE06": 2.33, "RPBE": 1.97, "PBEsol": 2.13}, "initial-state_part_in_r²SCAN_eV": 2.31, "final-state_part_in_r²SCAN_eV": -0.18}], "that_shift_in_PySCF": {"eV": {"r²SCAN": 1.93, "CCSD(T)": 1.97}}, "in_r²SCAN": {"bader_charge_without_and_with_the_hole_e": [1.47, 1.49]}}, {"line": "Cl 2p3/2", "atom": "Cl2", "which_is": "Cl bonded to Si", "atoms_like_it_with_itself": 2, "bond_lengths_ang": {"Si": [2.08]}, "binding_energy_eV": {"r²SCAN": 206.13, "HSE06": 206.1, "RPBE": 206.06, "PBEsol": 206.15}, "shifts": [{"from": "free HCl's Cl bonded to H", "eV": {"r²SCAN": -1.26, "HSE06": -1.29, "RPBE": -1.33, "PBEsol": -1.24}, "initial-state_part_in_r²SCAN_eV": 0.06, "final-state_part_in_r²SCAN_eV": -1.32}], "that_shift_in_PySCF": {"eV": {"r²SCAN": -1.23, "CCSD(T)": -1.23}}, "in_r²SCAN": {"bader_charge_without_and_with_the_hole_e": [-0.73, 0.03]}}], "agreement_of_the_functionals": {"shifts_whose_sign_they_agree_on": 2, "shifts_whose_sign_they_disagree_on": 0, "their_mean_span": "0.22 eV, or 13% of the shifts' mean size"}, "structure": {"about": "In Å. The atoms with lines are numbered.", "atoms": ["Si1 0.00 0.00 0.00", "Cl2 1.24 -1.20 1.17", "Cl 1.17 0.27 -1.69"]}, "run_times": ["a molecule's ground state and core hole in PySCF, in r²SCAN, 2 runs (3 atoms): 25 to 28 s each on 16 vCPUs (AMD EPYC).", "a molecule's ground state and core hole in PySCF, in CCSD(T), 2 runs (3 atoms): 30 to 36 s each on 16 vCPUs (AMD EPYC, Intel Xeon)."]}